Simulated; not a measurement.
{"formula": "MnAuSb", "space_group": "F-43m", "property": "magnetic ground state among collinear orders", "method": {"name": "r²SCAN", "program": "dft", "known_error": "On metals of V to Ni other than oxides and halides in our tests, it told rightly whether a magnet has a net moment or is an antiferromagnet in 82 of 96, made strong magnets' net moments 14% too large on average, and gave moments to 13 of 22 that have no magnetic order."}, "notes": ["The moments are spins alone, and a site's is that within a sphere whose radius is about 0.4 of its atom's shortest bond.", "The values with spin–orbit coupling rest on a further run, with no atom moved and the spins started along c. All the others leave it out.", "r²SCAN can give a metal moments that are too large, or that the real one lacks, and can choose the wrong order.", "r²SCAN's large moments on Mn made several metals' volumes over 5% too large in our tests."], "caution": "Some of these results are doubtful; see the notes after them.", "values": {"magnetic_order": "antiferromagnetic", "kind_of_order_is_decided_in_this_method": true, "net_moment_μB_per_formula_unit": 0.0, "site_moments_μB": {"Mn": [4.35, -4.35]}, "with_spin_orbit": {"sizes_of_spin_moments_μB": {"Mn": 4.35}}, "without_it_on_the_same_k_points": {"sizes_of_spin_moments_μB": {"Mn": 4.35}}, "list_of_orders": [{"order": "the ground state's order (spins opposed in 2/3 of the Mn–Mn pairs at 4.54 Å and 1/3 at 6.42 Å)", "energy_meV_per_magnetic_atom": -36}, {"order": "spins opposed in 2/3 of the Mn–Mn pairs at 4.54 Å and none at 6.42 Å", "energy_meV_per_magnetic_atom": -34}, {"order": "spins opposed in half of the Mn–Mn pairs at 4.54 Å and all at 6.42 Å", "energy_meV_per_magnetic_atom": -19.8}, {"order": "parallel spins", "energy_meV_per_magnetic_atom": 0}]}, "structure": {"cell": {"a": 6.415}, "sites": [["Mn", "4a", 0, 0, 0], ["Au", "4c", 0.25, 0.25, 0.25], ["Sb", "4b", 0.5, 0.5, 0.5]], "relaxed_in": "r²SCAN", "starting_structure": "a measured one from the Crystallography Open Database"}, "ground_state": {"method": "r²SCAN", "program": "dft", "energy_above_hull_meV_per_atom": 35}, "notes_on_the_results": {"notes": ["By their coarse meshes of k-points, the list's energies can be several meV off.", "Spins are opposed in 2/3 of the Mn–Mn pairs at 4.54 Å and in 1/3 at 6.42 Å.", "This is the lowest state found from four collinear starts. The list's distances and energies, per Mn, are from rougher runs with fewer k-points, on the structure relaxed from parallel spins. With the two compared states relaxed and with the full k-points, this state lies 40 meV per Mn below parallel spins.", "In its magnetic order, a distortion strains the crystal by up to 0.9%, which is averaged out in the structure that is given."]}}